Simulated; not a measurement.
{"formula": "MgGa2SnAs4", "space_group": "I-42m", "property": "surface energy and band edges", "of": {"face": "(1 1 0)", "terminations": ["Ga2As2, with MgSnAs2 at 2.06 Å beneath it as cut", "MgSnAs2, with Ga2As2 at 2.06 Å beneath it as cut"]}, "method": {"name": "r²SCAN+rVV10 on a slab", "program": "dft"}, "notes": ["The cut breaks 4.1 Ga–As (2.47 Å), 2.1 Mg–As (2.57 Å) and 2.1 Sn–As (2.60 Å) bonds per nm², for the two new faces together.", "The slab's two sides differ, so its energy and stress are their means, and any pair of numbers is in the order of the terminations.", "The slab is bare and stoichiometric. A learned potential (PET-OMat) chose its cut.", "The values leave out spin–orbit coupling.", "The remaining notes are on the crystal's structure and ground state.", "With spin–orbit coupling a gap in r²SCAN+rVV10 is usually too narrow, so it needn't be nearer the real one than the gap without."], "caution": "Some of these results are doubtful; see the notes after them.", "values": {"mean_surface_energy_J_per_m2": null, "ionisation_energy_eV": null, "electron_affinity_eV": null}, "structure": {"cell": {"a": 5.819, "c": 11.735}, "sites": [["Mg", "2a", 0, 0, 0], ["Ga", "4d", 0, 0.5, 0.25], ["Sn", "2b", 0, 0, 0.5], ["As", "8i", 0.2471, 0.2471, 0.1333]], "relaxed_in": "r²SCAN+rVV10", "starting_structure": "a calculated one from the Alexandria database", "slab": {"atoms": 40, "thickness_A": 20.6, "surface_cell": {"a": 7.17, "b": 7.17, "gamma": 109.9}}}, "ground_state": {"method": "r²SCAN+rVV10", "program": "dft", "energy_above_hull_meV_per_atom": 24, "magnetic_order": "none"}, "notes_on_the_results": {"notes": ["As cut, the slab has an electric field inside, from a polar cut or from charge that passes between its sides, and it wasn't relaxed. Another termination of this face needn't have one. Such a field tilts a slab's levels, and makes its energy depend on its thickness. So its figures are unreliable, and none is given as a value.", "The remaining notes are on the crystal's structure and ground state.", "At its size, the gap in r²SCAN+rVV10 is typically 20 to 40% too narrow, by our tests, and can be under half the real one."], "on_the_method": {"known_error": "None applies, since it gives no value."}}, "run_times": {"this_property": ["The learned potential PET-OMat, first guess at the structure, which DFT may not use (8 atoms): 12 s on 4 vCPUs (AMD EPYC).", "The learned potential PET-OMat, screening and relaxations of candidate slabs, 3 runs (at most 128 atoms): from 69 s (1 face) to 4.5 min (13 faces) on 16 vCPUs (AMD EPYC), summing to 7.1 min.", "r²SCAN+rVV10 single point, 21 runs: from 12 s (24 atoms, 16 k-points, cell with vacuum) to 5.0 min (64 atoms, 50 k-points, cell with vacuum) on 16 vCPUs, summing to 22 min.", "r²SCAN+rVV10 single point, 6 runs: from 18 s (8 atoms, 140 k-points) to 57 s (24 atoms, 9 k-points, cell with vacuum) on 4 vCPUs, summing to 3.1 min.", "r²SCAN+rVV10 single point (8 atoms, 144 k-points): 16 s on 4 vCPUs (Intel Xeon 6975P-C).", "r²SCAN+rVV10 relaxation in a fixed cell (24 atoms, 16 k-points, cell with vacuum, 6 steps): 4 s on one H100 GPU.", "r²SCAN+rVV10 relaxation in a fixed cell, 10 runs (cell with vacuum): from 19 s (32 atoms, 16 k-points, 2 steps) to 8.2 min (64 atoms, 21 k-points, 9 steps) on 16 vCPUs, summing to 18 min.", "r²SCAN+rVV10 single point with band energies, 4 runs (cell with vacuum): from 52 s (40 atoms, 16 k-points, bands at 20 k-points) to 1.9 min (64 atoms, 15 k-points, bands at 18 k-points) on 16 vCPUs, summing to 5.2 min.", "r²SCAN+rVV10 single point with band energies, 2 runs (8 atoms, bands at 1 k-point): 5 s (75 k-points) and 6 s (5×5×5 k-mesh) on 4 vCPUs (AMD EPYC).", "HSE06 single point with band energies (8 atoms, 75 k-points, bands at 1 k-point): 19 s on 16 vCPUs (AMD EPYC).", "HSE06 single point, 5 runs (cell with vacuum): from 36 s (24 atoms, 9 k-points) to 6.9 min (48 atoms, 8 k-points) on 16 vCPUs (AMD EPYC), summing to 13 min.", "Together these used 18 vCPU-hours and 4 s of an H100.", "These runs were for 6 cuts of its faces together."]}}